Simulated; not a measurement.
{"formula": "Ba2CeAlS5", "space_group": "Cmc2_1", "property": "altermagnetism and spin splitting", "method": {"name": "r²SCAN+rVV10", "program": "dft", "known_error": "Its classing of a given order agreed with a second analysis for all 137 antiferromagnets in our tests, so it is as sure as the calculated order and structure."}, "notes": ["These values belong to the calculated collinear order, which may well not be the real one, and another order would have others.", "The remaining notes are on the crystal's structure and ground state.", "r²SCAN leaves the 4f electron of trivalent Ce at the Fermi level, which can make an insulator a metal. A partly filled 4f shell has several states in r²SCAN, and a calculation can end in one that is up to 0.1 eV per atom above the lowest.", "Beside the open 4f shell of trivalent Ce, Eu or Yb, the gap in r²SCAN+rVV10 usually opens at the 4f levels, and was 4 to 8 times too narrow in our tests on five oxides.", "r²SCAN+rVV10 can choose the wrong magnetic order, or give one to a crystal that really has none."], "caution": "Some of these results are doubtful; see the notes after them.", "values": {"is_altermagnet": false, "largest_spin_moment_within_a_sphere_μB": 0.98, "best_other_order_less_best_altermagnet_meV_per_magnetic_atom": -0.9}, "structure": {"cell": {"a": 4.115, "b": 18.032, "c": 13.059}, "sites": [["Ba", "4a", 0, 0.1151, 0], ["Ba", "4a", 0, 0.1288, 0.3497], ["Ce", "4a", 0, 0.1993, 0.6523], ["Al", "4a", 0, 0.4476, 0.2646], ["S", "4a", 0, 0.0335, 0.6763], ["S", "4a", 0, 0.2957, 0.0083], ["S", "4a", 0, 0.3245, 0.3069], ["S", "4a", 0, 0.3495, 0.6728], ["S", "4a", 0, 0.4947, 0.9126]], "relaxed_in": "r²SCAN+rVV10", "starting_structure": "a calculated one from the Alexandria database"}, "ground_state": {"method": "r²SCAN+rVV10", "program": "dft", "energy_above_hull_meV_per_atom": 37, "magnetic_order": "antiferromagnetic", "kind_of_order_is_decided_in_this_method": false}, "notes_on_the_results": {"notes": ["In the calculated order, spins are opposed in all of the Ce–Ce pairs at 4.12 Å. The real crystal's pattern can be another.", "It isn't an altermagnet, since a translation takes one spin's atoms to the other's, which makes the two spins' bands the same at every k-point. Of the orders that were searched, the best altermagnet lies within 1 meV per Ce of it, which is too close to rank. That compares the best order of each sort on the structure and k-points of the search's rougher runs, and so leaves out what each gains by relaxing.", "The remaining notes are on the crystal's structure and ground state.", "The magnetic order is undecided, since the lowest states are too close to rank with confidence.", "The gap depends on the order: in r²SCAN+rVV10 and on the same k-points, another state, with a net moment of 1.0 μB per formula unit, has a gap that is 0.08 eV narrower."]}}